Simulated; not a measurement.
{"material": "amorphous Ge₀.₉Sm₀.₁O₁.₉₅ on GaN", "family": "amorphous insulators on GaN and silicon carbide", "design": {"channel": "GaN", "host": "Ge", "guest": "Sm", "share": 0.1, "nitrogen": 0}, "what": "one periodic stack of amorphous Ge₀.₉Sm₀.₁O₁.₉₅ and GaN(0001), with two interfaces", "formula": "Ga120Sm4Ge36H18N120O87", "method": "Quenched from the melt with the learned potential PET-MAD, and partly relaxed in r²SCAN (our DFT code) with the channel's inner planes held. The barriers use this stack's line-up, HSE06 edges for the channel, and dielectric-dependent PBE0 edges for the vibrating glass. The channel is two mirrored halves, whose backs are capped with hydrogen and face each other across a gap.", "check_against_measurements": {"summary": "Barriers for holes were compared with 18 photoemission values from three groups, mostly of simple oxides on GaN. A change of insulator within one group's values was 0.63 eV off, against 1.03 eV for predicting no change, but among the metal oxides alone it was hardly better than predicting no change. Barriers for electrons failed the same check (1.6 eV off, no better than no change), and oxynitrides, the interface's own dipole and the other properties are unchecked.", "properties": {"barrier for holes": {"bar": "missed, with an error in a change of 0.63 eV, where 0.5 was allowed and predicting no change gives 1.03", "least_change_taken_as_resolved": "0.65 eV"}}, "failed": {"barrier for electrons": "an error in a change of 1.63 eV, against a bar of 0.50 and 1.60 for predicting no change"}}, "known_limit": "Against 12 measured cases on GaN and SiC, ten of this method's conduction edges were within about 0.8 eV, as often high as low. MgO's was about 3 eV too low, and that of an oxide of Al and Ti 1.5 eV too high. So a change in the barrier for electrons between insulators was no better than predicting none. Where our DFT code holds a lanthanide's 4f shell in the core, it uses pslibrary's PAW files with an added f projector. That projector was set by agreement with VASP, so a repeat in VASP isn't wholly independent.", "caveats": ["The learned potential treated Sm as Y. DFT has Sm with its 4f shell in the core, so the edges leave out any 4f levels.", "By our own rule, a cell is partly crystallised if its cations' strongest Bragg peak is over half a perfect crystal's. Glassy ones have 0.15 to 0.4 of it, and some lie between.", "The hybrid's gaps of these glasses can miss those of real films by about 2 eV either way. Silica's is 9.9 eV against a measured 8.9 (Afanas'ev and Stesmans, 2000), and MgO's barriers on GaN are 2.3 eV for holes and 0.1 for electrons, against a measured 1.2 and 2.8 (Supardan and colleagues, 2019)."], "quench_ps": 13.8, "partly_crystallised": false, "strongest_bragg_peak_of_the_cations": 0.281, "barriers_ev": {"electrons": 1.744, "holes": 1.382}, "r2scan_gap_at_one_k_point_ev": 1.741, "largest_force_left_ev_angstrom": 0.123, "structure_from_learned_potential": {"lattice_angstrom": [[9.567, 5.524, 0.0], [-9.567, 5.524, 0.0], [0.0, 0.0, 48.568]], "sites_fractional": [["Ga", 0.9978, 0.4988, 0.5767], ["Ga", 0.1661, 0.8322, 0.5748], ["Ga", 0.9984, 0.9974, 0.5752], ["Ga", 0.1699, 0.3379, 0.5765], ["Ga", 0.3349, 0.666, 0.5774], ["Ga", 0.3277, 0.1597, 0.5761], ["Ga", 0.4995, 0.4929, 0.5776], ["Ga", 0.6637, 0.8339, 0.577], ["Ga", 0.5009, 0.0019, 0.5779], ["Ga", 0.6674, 0.3336, 0.5767], ["Ga", 0.837, 0.6676, 0.5803], ["Ga", 0.8386, 0.1643, 0.5778], ["N", 0.1672, 0.6635, 0.5645], ["N", 0.3343, 0.9995, 0.5632], ["N", 0.1662, 0.1688, 0.5644], ["N", 0.3378, 0.5003, 0.564], ["N", 0.4977, 0.8347, 0.5641], ["N", 0.4951, 0.3272, 0.5638], ["N", 0.6654, 0.6642, 0.5667], ["N", 0.833, 0.9988, 0.5635], ["N", 0.6733, 0.1681, 0.5653], ["N", 0.8331, 0.5023, 0.5644], ["N", 0.997, 0.8307, 0.5634], ["N", 0.001, 0.3322, 0.564], ["Ga", 0.1669, 0.6658, 0.5241], ["Ga", 0.334, 0.0002, 0.5236], ["Ga", 0.1669, 0.1673, 0.5239], ["Ga", 0.3342, 0.5002, 0.524], ["Ga", 0.4995, 0.8338, 0.5242], ["Ga", 0.4992, 0.3327, 0.5238], ["Ga", 0.6671, 0.6663, 0.5251], ["Ga", 0.8332, 0.0004, 0.5237], ["Ga", 0.6679, 0.1668, 0.5246], ["Ga", 0.8335, 0.5011, 0.5244], ["Ga", 0.9987, 0.8321, 0.5238], ["Ga", 0.9998, 0.3329, 0.524], ["N", 0.0, 0.5, 0.511], ["N", 0.1667, 0.8333, 0.511], ["N", 0.0, 0.0, 0.511], ["N", 0.1667, 0.3333, 0.511], ["N", 0.3333, 0.6667, 0.511], ["N", 0.3333, 0.1667, 0.511], ["N", 0.5, 0.5, 0.511], ["N", 0.6667, 0.8333, 0.511], ["N", 0.5, 0.0, 0.511], ["N", 0.6667, 0.3333, 0.511], ["N", 0.8333, 0.6667, 0.511], ["N", 0.8333, 0.1667, 0.511], ["Ga", 0.0, 0.5, 0.4707], ["Ga", 0.1667, 0.8333, 0.4707], ["Ga", 0.0, 0.0, 0.4707], ["Ga", 0.1667, 0.3333, 0.4707], ["Ga", 0.3333, 0.6667, 0.4707], ["Ga", 0.3333, 0.1667, 0.4707], ["Ga", 0.5, 0.5, 0.4707], ["Ga", 0.6667, 0.8333, 0.4707], ["Ga", 0.5, 0.0, 0.4707], ["Ga", 0.6667, 0.3333, 0.4707], ["Ga", 0.8333, 0.6667, 0.4707], ["Ga", 0.8333, 0.1667, 0.4707], ["N", 0.1667, 0.6667, 0.4576], ["N", 0.3333, 1.0, 0.4576], ["N", 0.1667, 0.1667, 0.4576], ["N", 0.3333, 0.5, 0.4576], ["N", 0.5, 0.8333, 0.4576], ["N", 0.5, 0.3333, 0.4576], ["N", 0.6667, 0.6667, 0.4576], ["N", 0.8333, 1.0, 0.4576], ["N", 0.6667, 0.1667, 0.4576], ["N", 0.8333, 0.5, 0.4576], ["N", 0.0, 0.8333, 0.4576], ["N", 1.0, 0.3333, 0.4576], ["Ga", 0.1667, 0.6667, 0.4173], ["Ga", 0.3333, 1.0, 0.4173], ["Ga", 0.1667, 0.1667, 0.4173], ["Ga", 0.3333, 0.5, 0.4173], ["Ga", 0.5, 0.8333, 0.4173], ["Ga", 0.5, 0.3333, 0.4173], ["Ga", 0.6667, 0.6667, 0.4173], ["Ga", 0.8333, 1.0, 0.4173], ["Ga", 0.6667, 0.1667, 0.4173], ["Ga", 0.8333, 0.5, 0.4173], ["Ga", 0.0, 0.8333, 0.4173], ["Ga", 1.0, 0.3333, 0.4173], ["N", 0.0, 0.5, 0.4041], ["N", 0.1667, 0.8333, 0.4041], ["N", 0.0, 0.0, 0.4041], ["N", 0.1667, 0.3333, 0.4041], ["N", 0.3333, 0.6667, 0.4041], ["N", 0.3333, 0.1667, 0.4041], ["N", 0.5, 0.5, 0.4041], ["N", 0.6667, 0.8333, 0.4041], ["N", 0.5, 0.0, 0.4041], ["N", 0.6667, 0.3333, 0.4041], ["N", 0.8333, 0.6667, 0.4041], ["N", 0.8333, 0.1667, 0.4041], ["Ga", 0.0, 0.5, 0.3638], ["Ga", 0.1667, 0.8333, 0.3638], ["Ga", 0.0, 0.0, 0.3638], ["Ga", 0.1667, 0.3333, 0.3638], ["Ga", 0.3333, 0.6667, 0.3638], ["Ga", 0.3333, 0.1667, 0.3638], ["Ga", 0.5, 0.5, 0.3638], ["Ga", 0.6667, 0.8333, 0.3638], ["Ga", 0.5, 0.0, 0.3638], ["Ga", 0.6667, 0.3333, 0.3638], ["Ga", 0.8333, 0.6667, 0.3638], ["Ga", 0.8333, 0.1667, 0.3638], ["N", 0.1667, 0.6667, 0.3506], ["N", 0.3333, 1.0, 0.3506], ["N", 0.1667, 0.1667, 0.3506], ["N", 0.3333, 0.5, 0.3506], ["N", 0.5, 0.8333, 0.3506], ["N", 0.5, 0.3333, 0.3506], ["N", 0.6667, 0.6667, 0.3506], ["N", 0.8333, 1.0, 0.3506], ["N", 0.6667, 0.1667, 0.3506], ["N", 0.8333, 0.5, 0.3506], ["N", 0.0, 0.8333, 0.3506], ["N", 1.0, 0.3333, 0.3506], ["H", 0.3333, 1.0, 0.3296], ["H", 0.1667, 0.1667, 0.3296], ["H", 0.3333, 0.5, 0.3296], ["H", 0.5, 0.8333, 0.3296], ["H", 0.6667, 0.6667, 0.3296], ["H", 0.6667, 0.1667, 0.3296], ["H", 0.8333, 0.5, 0.3296], ["H", 0.0, 0.8333, 0.3296], ["H", 1.0, 0.3333, 0.3296], ["Ga", 0.9989, 0.4963, 0.9986], ["Ga", 0.1715, 0.8363, 0.0029], ["Ga", 0.0053, 0.0025, 0.0002], ["Ga", 0.1648, 0.3332, 0.0001], ["Ga", 0.3356, 0.6699, 0.0013], ["Ga", 0.3355, 0.1704, 0.9996], ["Ga", 0.5024, 0.5024, 0.0011], ["Ga", 0.6706, 0.8344, 0.9992], ["Ga", 0.5022, 0.0005, 0.0002], ["Ga", 0.6671, 0.3305, 0.9991], ["Ga", 0.8426, 0.6711, 0.9979], ["Ga", 0.8314, 0.1639, 0.9991], ["N", 0.1668, 0.6652, 0.0128], ["N", 0.3377, 0.0047, 0.0133], ["N", 0.1694, 0.1694, 0.0138], ["N", 0.3345, 0.5031, 0.0133], ["N", 0.5031, 0.8346, 0.0134], ["N", 0.5035, 0.3369, 0.013], ["N", 0.6728, 0.6669, 0.0123], ["N", 0.8361, 0.9989, 0.0127], ["N", 0.6664, 0.1654, 0.014], ["N", 0.8345, 0.5006, 0.0117], ["N", 0.0041, 0.8347, 0.014], ["N", 0.998, 0.3306, 0.013], ["Ga", 0.1661, 0.6655, 0.0535], ["Ga", 0.3348, 0.0017, 0.0536], ["Ga", 0.1671, 0.1669, 0.0534], ["Ga", 0.3333, 0.5, 0.0535], ["Ga", 0.5011, 0.834, 0.0535], ["Ga", 0.5009, 0.3337, 0.0532], ["Ga", 0.6682, 0.6669, 0.0528], ["Ga", 0.8338, 0.0001, 0.0529], ["Ga", 0.667, 0.1668, 0.0534], ["Ga", 0.8333, 0.5002, 0.0524], ["Ga", 0.9996, 0.8333, 0.0537], ["Ga", 0.9993, 0.3325, 0.053], ["N", 0.0, 0.5, 0.0667], ["N", 0.1667, 0.8333, 0.0667], ["N", 0.0, 0.0, 0.0667], ["N", 0.1667, 0.3333, 0.0667], ["N", 0.3333, 0.6667, 0.0667], ["N", 0.3333, 0.1667, 0.0667], ["N", 0.5, 0.5, 0.0667], ["N", 0.6667, 0.8333, 0.0667], ["N", 0.5, 0.0, 0.0667], ["N", 0.6667, 0.3333, 0.0667], ["N", 0.8333, 0.6667, 0.0667], ["N", 0.8333, 0.1667, 0.0667], ["Ga", 0.0, 0.5, 0.1069], ["Ga", 0.1667, 0.8333, 0.1069], ["Ga", 0.0, 0.0, 0.1069], ["Ga", 0.1667, 0.3333, 0.1069], ["Ga", 0.3333, 0.6667, 0.1069], ["Ga", 0.3333, 0.1667, 0.1069], ["Ga", 0.5, 0.5, 0.1069], ["Ga", 0.6667, 0.8333, 0.1069], ["Ga", 0.5, 0.0, 0.1069], ["Ga", 0.6667, 0.3333, 0.1069], ["Ga", 0.8333, 0.6667, 0.1069], ["Ga", 0.8333, 0.1667, 0.1069], ["N", 0.1667, 0.6667, 0.1201], ["N", 0.3333, 1.0, 0.1201], ["N", 0.1667, 0.1667, 0.1201], ["N", 0.3333, 0.5, 0.1201], ["N", 0.5, 0.8333, 0.1201], ["N", 0.5, 0.3333, 0.1201], ["N", 0.6667, 0.6667, 0.1201], ["N", 0.8333, 1.0, 0.1201], ["N", 0.6667, 0.1667, 0.1201], ["N", 0.8333, 0.5, 0.1201], ["N", 0.0, 0.8333, 0.1201], ["N", 1.0, 0.3333, 0.1201], ["Ga", 0.1667, 0.6667, 0.1604], ["Ga", 0.3333, 1.0, 0.1604], ["Ga", 0.1667, 0.1667, 0.1604], ["Ga", 0.3333, 0.5, 0.1604], ["Ga", 0.5, 0.8333, 0.1604], ["Ga", 0.5, 0.3333, 0.1604], ["Ga", 0.6667, 0.6667, 0.1604], ["Ga", 0.8333, 1.0, 0.1604], ["Ga", 0.6667, 0.1667, 0.1604], ["Ga", 0.8333, 0.5, 0.1604], ["Ga", 0.0, 0.8333, 0.1604], ["Ga", 1.0, 0.3333, 0.1604], ["N", 0.0, 0.5, 0.1736], ["N", 0.1667, 0.8333, 0.1736], ["N", 0.0, 0.0, 0.1736], ["N", 0.1667, 0.3333, 0.1736], ["N", 0.3333, 0.6667, 0.1736], ["N", 0.3333, 0.1667, 0.1736], ["N", 0.5, 0.5, 0.1736], ["N", 0.6667, 0.8333, 0.1736], ["N", 0.5, 0.0, 0.1736], ["N", 0.6667, 0.3333, 0.1736], ["N", 0.8333, 0.6667, 0.1736], ["N", 0.8333, 0.1667, 0.1736], ["Ga", 0.0, 0.5, 0.2139], ["Ga", 0.1667, 0.8333, 0.2139], ["Ga", 0.0, 0.0, 0.2139], ["Ga", 0.1667, 0.3333, 0.2139], ["Ga", 0.3333, 0.6667, 0.2139], ["Ga", 0.3333, 0.1667, 0.2139], ["Ga", 0.5, 0.5, 0.2139], ["Ga", 0.6667, 0.8333, 0.2139], ["Ga", 0.5, 0.0, 0.2139], ["Ga", 0.6667, 0.3333, 0.2139], ["Ga", 0.8333, 0.6667, 0.2139], ["Ga", 0.8333, 0.1667, 0.2139], ["N", 0.1667, 0.6667, 0.2271], ["N", 0.3333, 1.0, 0.2271], ["N", 0.1667, 0.1667, 0.2271], ["N", 0.3333, 0.5, 0.2271], ["N", 0.5, 0.8333, 0.2271], ["N", 0.5, 0.3333, 0.2271], ["N", 0.6667, 0.6667, 0.2271], ["N", 0.8333, 1.0, 0.2271], ["N", 0.6667, 0.1667, 0.2271], ["N", 0.8333, 0.5, 0.2271], ["N", 0.0, 0.8333, 0.2271], ["N", 1.0, 0.3333, 0.2271], ["H", 0.3333, 1.0, 0.2481], ["H", 0.1667, 0.1667, 0.2481], ["H", 0.3333, 0.5, 0.2481], ["H", 0.5, 0.8333, 0.2481], ["H", 0.6667, 0.6667, 0.2481], ["H", 0.6667, 0.1667, 0.2481], ["H", 0.8333, 0.5, 0.2481], ["H", 0.0, 0.8333, 0.2481], ["H", 1.0, 0.3333, 0.2481], ["Ge", 0.186, 0.9636, 0.6349], ["O", 0.6077, 0.9136, 0.7434], ["Sm", 0.4747, 0.6167, 0.8694], ["O", 0.8511, 0.1578, 0.7142], ["O", 0.8071, 0.9702, 0.6603], ["O", 0.7529, 0.3602, 0.8639], ["O", 0.8749, 0.4936, 0.9126], ["O", 0.6876, 0.1818, 0.9133], ["O", 0.4847, 0.6604, 0.9127], ["O", 0.3622, 0.9314, 0.9148], ["O", 0.3612, 0.7247, 0.8623], ["O", 0.038, 0.89, 0.6562], ["Ge", 0.2205, 0.726, 0.8499], ["O", 0.2376, 0.414, 0.8636], ["O", 0.025, 0.3567, 0.6655], ["Ge", 0.3071, 0.3579, 0.8347], ["Ge", 0.3597, 0.5254, 0.6332], ["Ge", 0.0267, 0.5081, 0.9279], ["O", 0.2982, 0.8426, 0.7584], ["Ge", 0.0322, 0.8549, 0.949], ["O", 0.5608, 0.957, 0.662], ["O", 0.0633, 0.539, 0.8562], ["O", 0.3167, 0.3295, 0.9137], ["O", 0.9088, 0.7279, 0.7702], ["O", 0.1026, 0.7498, 0.7116], ["Ge", 0.3032, 0.8119, 0.9421], ["O", 0.0957, 0.1664, 0.6574], ["Ge", 0.8866, 0.4769, 0.843], ["O", 0.0598, 0.3952, 0.9073], ["O", 0.0088, 0.4713, 0.9621], ["O", 0.0677, 0.6088, 0.7716], ["O", 0.3041, 0.9598, 0.6584], ["Ge", 0.9632, 0.3197, 0.7265], ["Ge", 0.945, 0.6029, 0.7042], ["O", 0.6576, 0.2976, 0.9621], ["O", 0.1818, 0.3881, 0.615], ["Ge", 0.1966, 0.1038, 0.7203], ["O", 0.8333, 0.6777, 0.6176], ["O", 0.7885, 0.1272, 0.9627], ["O", 0.8737, 0.8634, 0.8158], ["Ge", 0.6348, 0.87, 0.6454], ["O", 0.4524, 0.4405, 0.6183], ["O", 0.9273, 0.4484, 0.7165], ["O", 0.5209, 0.2184, 0.6583], ["Ge", 0.0725, 0.3839, 0.8719], ["O", 0.425, 0.5335, 0.8244], ["O", 0.2315, 0.7552, 0.8148], ["Ge", 0.5123, 0.5659, 0.7912], ["O", 0.3158, 0.2221, 0.8154], ["O", 0.1682, 0.8333, 0.8658], ["O", 0.5964, 0.5741, 0.7536], ["Ge", 0.4097, 0.2806, 0.8913], ["O", 0.5451, 0.6815, 0.6503], ["Ge", 0.916, 0.4535, 0.7772], ["O", 0.9497, 0.323, 0.7636], ["O", 0.1672, 0.6766, 0.9214], ["Ge", 0.2226, 0.2333, 0.7865], ["O", 0.685, 0.9062, 0.6115], ["Ge", 0.2287, 0.935, 0.8954], ["Sm", 0.9259, 0.1938, 0.8106], ["Ge", 0.0203, 0.3656, 0.6305], ["O", 0.3599, 0.7034, 0.9608], ["O", 0.0149, 0.0034, 0.6129], ["O", 0.3487, 0.2013, 0.9623], ["O", 0.1328, 0.9204, 0.7863], ["Ge", 0.6126, 0.6399, 0.6818], ["O", 0.0379, 0.0933, 0.785], ["Ge", 0.9598, 0.9009, 0.7834], ["O", 0.4948, 0.9929, 0.9612], ["O", 0.575, 0.3544, 0.9061], ["O", 0.0765, 0.8902, 0.9144], ["O", 0.3165, 0.1509, 0.6165], ["Ge", 0.9476, 0.0665, 0.6379], ["O", 0.7245, 0.0354, 0.7973], ["Ge", 0.7755, 0.6934, 0.8297], ["O", 0.8939, 0.6977, 0.9607], ["Sm", 0.3895, 0.4282, 0.7301], ["O", 0.5275, 0.4757, 0.693], ["O", 0.1886, 0.8472, 0.9636], ["O", 0.7863, 0.7322, 0.6726], ["O", 0.3682, 0.608, 0.7326], ["O", 0.0326, 0.9974, 0.9632], ["O", 0.3022, 0.468, 0.6662], ["Ge", 0.9021, 0.715, 0.6504], ["O", 0.6699, 0.5755, 0.8033], ["Ge", 0.317, 0.328, 0.9493], ["O", 0.1583, 0.3216, 0.8107], ["O", 0.8881, 0.3901, 0.8119], ["Ge", 0.2673, 0.865, 0.7239], ["O", 0.3103, 0.1053, 0.8825], ["O", 0.3669, 0.4187, 0.7757], ["O", 0.438, 0.3782, 0.8614], ["Ge", 0.7622, 0.5927, 0.7548], ["O", 0.9737, 0.4724, 0.6141], ["O", 0.1315, 0.357, 0.7151], ["Ge", 0.7256, 0.3458, 0.9004], ["O", 0.643, 0.365, 0.6123], ["O", 0.5351, 0.7361, 0.7888], ["Ge", 0.4769, 0.7749, 0.7239], ["Ge", 0.487, 0.2927, 0.6296], ["O", 0.2662, 0.2486, 0.6971], ["O", 0.3704, 0.6639, 0.6144], ["Ge", 0.1673, 0.7821, 0.7841], ["Ge", 0.5043, 0.6727, 0.9468], ["O", 0.8075, 0.6154, 0.7191], ["O", 0.4681, 0.5043, 0.9615], ["O", 0.508, 0.0525, 0.6135], ["O", 0.3927, 0.8465, 0.7055], ["O", 0.9431, 0.249, 0.8541], ["Sm", 0.8188, 0.9559, 0.7157], ["O", 0.307, 0.0351, 0.7168], ["O", 0.6525, 0.8003, 0.9621], ["O", 0.2586, 0.2056, 0.751], ["O", 0.9329, 0.5941, 0.6678], ["O", 0.6879, 0.6985, 0.8577], ["Ge", 0.4785, 0.0431, 0.6486], ["Ge", 0.6552, 0.1487, 0.9491], ["O", 0.6094, 0.7771, 0.7007], ["O", 0.7619, 0.4379, 0.7648], ["O", 0.0233, 0.9916, 0.7175], ["O", 0.8173, 0.896, 0.761], ["O", 0.8982, 0.6335, 0.8341], ["Ge", 0.6682, 0.8942, 0.7766], ["Ge", 0.1556, 0.3129, 0.6805], ["O", 0.1623, 0.837, 0.6116], ["O", 0.9064, 0.1857, 0.6173], ["O", 0.1788, 0.3383, 0.9626]]}, "structure_after_r2scan": {"lattice_angstrom": [[9.567, 5.524, 0.0], [-9.567, 5.524, 0.0], [0.0, 0.0, 48.568]], "sites_fractional": [["Ga", 0.9959, 0.4985, 0.5769], ["Ga", 0.1644, 0.8321, 0.5754], ["Ga", 0.9964, 0.9969, 0.5754], ["Ga", 0.1675, 0.3371, 0.577], ["Ga", 0.3331, 0.6654, 0.5777], ["Ga", 0.3263, 0.1598, 0.5767], ["Ga", 0.4973, 0.4926, 0.578], ["Ga", 0.662, 0.8338, 0.5769], ["Ga", 0.4989, 0.0015, 0.5781], ["Ga", 0.6653, 0.334, 0.5773], ["Ga", 0.8348, 0.6675, 0.5804], ["Ga", 0.836, 0.164, 0.5778], ["N", 0.1657, 0.6636, 0.5647], ["N", 0.3324, 0.9996, 0.5635], ["N", 0.1647, 0.1683, 0.5646], ["N", 0.3358, 0.4996, 0.5643], ["N", 0.4957, 0.8342, 0.5642], ["N", 0.4933, 0.3274, 0.564], ["N", 0.6634, 0.6639, 0.5667], ["N", 0.8314, 0.9988, 0.5635], ["N", 0.671, 0.1682, 0.5655], ["N", 0.8311, 0.502, 0.5646], ["N", 0.9954, 0.8305, 0.5635], ["N", 0.9994, 0.332, 0.5641], ["Ga", 0.1668, 0.666, 0.5243], ["Ga", 0.3337, 0.0003, 0.5238], ["Ga", 0.1669, 0.1674, 0.5241], ["Ga", 0.334, 0.5002, 0.5242], ["Ga", 0.4991, 0.8337, 0.5243], ["Ga", 0.4989, 0.3326, 0.524], ["Ga", 0.6668, 0.6662, 0.5252], ["Ga", 0.8331, 0.0004, 0.5238], ["Ga", 0.6676, 0.167, 0.5247], ["Ga", 0.8332, 0.5011, 0.5245], ["Ga", 0.9985, 0.8321, 0.5239], ["Ga", 0.9997, 0.333, 0.5241], ["N", 0.0, 0.5, 0.511], ["N", 0.1667, 0.8333, 0.511], ["N", 0.0, 0.0, 0.511], ["N", 0.1667, 0.3333, 0.511], ["N", 0.3333, 0.6667, 0.511], ["N", 0.3333, 0.1667, 0.511], ["N", 0.5, 0.5, 0.511], ["N", 0.6667, 0.8333, 0.511], ["N", 0.5, 0.0, 0.511], ["N", 0.6667, 0.3333, 0.511], ["N", 0.8333, 0.6667, 0.511], ["N", 0.8333, 0.1667, 0.511], ["Ga", 0.0, 0.5, 0.4707], ["Ga", 0.1667, 0.8333, 0.4707], ["Ga", 0.0, 0.0, 0.4707], ["Ga", 0.1667, 0.3333, 0.4707], ["Ga", 0.3333, 0.6667, 0.4707], ["Ga", 0.3333, 0.1667, 0.4707], ["Ga", 0.5, 0.5, 0.4707], ["Ga", 0.6667, 0.8333, 0.4707], ["Ga", 0.5, 0.0, 0.4707], ["Ga", 0.6667, 0.3333, 0.4707], ["Ga", 0.8333, 0.6667, 0.4707], ["Ga", 0.8333, 0.1667, 0.4707], ["N", 0.1667, 0.6667, 0.4576], ["N", 0.3333, 1.0, 0.4576], ["N", 0.1667, 0.1667, 0.4576], ["N", 0.3333, 0.5, 0.4576], ["N", 0.5, 0.8333, 0.4576], ["N", 0.5, 0.3333, 0.4576], ["N", 0.6667, 0.6667, 0.4576], ["N", 0.8333, 1.0, 0.4576], ["N", 0.6667, 0.1667, 0.4576], ["N", 0.8333, 0.5, 0.4576], ["N", 0.0, 0.8333, 0.4576], ["N", 1.0, 0.3333, 0.4576], ["Ga", 0.1667, 0.6667, 0.4173], ["Ga", 0.3333, 1.0, 0.4173], ["Ga", 0.1667, 0.1667, 0.4173], ["Ga", 0.3333, 0.5, 0.4173], ["Ga", 0.5, 0.8333, 0.4173], ["Ga", 0.5, 0.3333, 0.4173], ["Ga", 0.6667, 0.6667, 0.4173], ["Ga", 0.8333, 1.0, 0.4173], ["Ga", 0.6667, 0.1667, 0.4173], ["Ga", 0.8333, 0.5, 0.4173], ["Ga", 0.0, 0.8333, 0.4173], ["Ga", 1.0, 0.3333, 0.4173], ["N", 0.0, 0.5, 0.4041], ["N", 0.1667, 0.8333, 0.4041], ["N", 0.0, 0.0, 0.4041], ["N", 0.1667, 0.3333, 0.4041], ["N", 0.3333, 0.6667, 0.4041], ["N", 0.3333, 0.1667, 0.4041], ["N", 0.5, 0.5, 0.4041], ["N", 0.6667, 0.8333, 0.4041], ["N", 0.5, 0.0, 0.4041], ["N", 0.6667, 0.3333, 0.4041], ["N", 0.8333, 0.6667, 0.4041], ["N", 0.8333, 0.1667, 0.4041], ["Ga", 0.0, 0.5, 0.3638], ["Ga", 0.1667, 0.8333, 0.3638], ["Ga", 0.0, 0.0, 0.3638], ["Ga", 0.1667, 0.3333, 0.3638], ["Ga", 0.3333, 0.6667, 0.3638], ["Ga", 0.3333, 0.1667, 0.3638], ["Ga", 0.5, 0.5, 0.3638], ["Ga", 0.6667, 0.8333, 0.3638], ["Ga", 0.5, 0.0, 0.3638], ["Ga", 0.6667, 0.3333, 0.3638], ["Ga", 0.8333, 0.6667, 0.3638], ["Ga", 0.8333, 0.1667, 0.3638], ["N", 0.1667, 0.6667, 0.3506], ["N", 0.3333, 1.0, 0.3506], ["N", 0.1667, 0.1667, 0.3506], ["N", 0.3333, 0.5, 0.3506], ["N", 0.5, 0.8333, 0.3506], ["N", 0.5, 0.3333, 0.3506], ["N", 0.6667, 0.6667, 0.3506], ["N", 0.8333, 1.0, 0.3506], ["N", 0.6667, 0.1667, 0.3506], ["N", 0.8333, 0.5, 0.3506], ["N", 0.0, 0.8333, 0.3506], ["N", 1.0, 0.3333, 0.3506], ["H", 0.3333, 1.0, 0.3296], ["H", 0.1667, 0.1667, 0.3296], ["H", 0.3333, 0.5, 0.3296], ["H", 0.5, 0.8333, 0.3296], ["H", 0.6667, 0.6667, 0.3296], ["H", 0.6667, 0.1667, 0.3296], ["H", 0.8333, 0.5, 0.3296], ["H", 0.0, 0.8333, 0.3296], ["H", 1.0, 0.3333, 0.3296], ["Ga", 0.9982, 0.4965, 0.9989], ["Ga", 0.1706, 0.8361, 0.0029], ["Ga", 0.005, 0.0024, 0.0004], ["Ga", 0.1647, 0.334, 0.0003], ["Ga", 0.3343, 0.6704, 0.0019], ["Ga", 0.335, 0.1712, 0.9993], ["Ga", 0.5019, 0.503, 0.0013], ["Ga", 0.6699, 0.8352, 0.0002], ["Ga", 0.5029, 0.0017, 0.0], ["Ga", 0.6672, 0.3312, 0.9992], ["Ga", 0.8406, 0.6702, 0.9986], ["Ga", 0.8321, 0.165, 0.9993], ["N", 0.1658, 0.6654, 0.0131], ["N", 0.3371, 0.005, 0.013], ["N", 0.1692, 0.1697, 0.0138], ["N", 0.3344, 0.5038, 0.0135], ["N", 0.5022, 0.8353, 0.0137], ["N", 0.5032, 0.3373, 0.013], ["N", 0.6717, 0.6671, 0.0127], ["N", 0.8365, 0.9999, 0.0129], ["N", 0.6668, 0.1661, 0.0141], ["N", 0.8342, 0.5007, 0.0121], ["N", 0.0036, 0.8345, 0.0142], ["N", 0.9984, 0.3315, 0.0132], ["Ga", 0.1658, 0.6656, 0.0536], ["Ga", 0.3348, 0.0019, 0.0534], ["Ga", 0.1671, 0.167, 0.0534], ["Ga", 0.3331, 0.5, 0.0537], ["Ga", 0.5009, 0.8344, 0.0536], ["Ga", 0.5008, 0.3336, 0.0531], ["Ga", 0.668, 0.6667, 0.0531], ["Ga", 0.834, 0.0005, 0.053], ["Ga", 0.6669, 0.1667, 0.0535], ["Ga", 0.8332, 0.5001, 0.0525], ["Ga", 0.9996, 0.8334, 0.0538], ["Ga", 0.9994, 0.3326, 0.0531], ["N", 0.0, 0.5, 0.0667], ["N", 0.1667, 0.8333, 0.0667], ["N", 0.0, 0.0, 0.0667], ["N", 0.1667, 0.3333, 0.0667], ["N", 0.3333, 0.6667, 0.0667], ["N", 0.3333, 0.1667, 0.0667], ["N", 0.5, 0.5, 0.0667], ["N", 0.6667, 0.8333, 0.0667], ["N", 0.5, 0.0, 0.0667], ["N", 0.6667, 0.3333, 0.0667], ["N", 0.8333, 0.6667, 0.0667], ["N", 0.8333, 0.1667, 0.0667], ["Ga", 0.0, 0.5, 0.1069], ["Ga", 0.1667, 0.8333, 0.1069], ["Ga", 0.0, 0.0, 0.1069], ["Ga", 0.1667, 0.3333, 0.1069], ["Ga", 0.3333, 0.6667, 0.1069], ["Ga", 0.3333, 0.1667, 0.1069], ["Ga", 0.5, 0.5, 0.1069], ["Ga", 0.6667, 0.8333, 0.1069], ["Ga", 0.5, 0.0, 0.1069], ["Ga", 0.6667, 0.3333, 0.1069], ["Ga", 0.8333, 0.6667, 0.1069], ["Ga", 0.8333, 0.1667, 0.1069], ["N", 0.1667, 0.6667, 0.1201], ["N", 0.3333, 1.0, 0.1201], ["N", 0.1667, 0.1667, 0.1201], ["N", 0.3333, 0.5, 0.1201], ["N", 0.5, 0.8333, 0.1201], ["N", 0.5, 0.3333, 0.1201], ["N", 0.6667, 0.6667, 0.1201], ["N", 0.8333, 1.0, 0.1201], ["N", 0.6667, 0.1667, 0.1201], ["N", 0.8333, 0.5, 0.1201], ["N", 0.0, 0.8333, 0.1201], ["N", 1.0, 0.3333, 0.1201], ["Ga", 0.1667, 0.6667, 0.1604], ["Ga", 0.3333, 1.0, 0.1604], ["Ga", 0.1667, 0.1667, 0.1604], ["Ga", 0.3333, 0.5, 0.1604], ["Ga", 0.5, 0.8333, 0.1604], ["Ga", 0.5, 0.3333, 0.1604], ["Ga", 0.6667, 0.6667, 0.1604], ["Ga", 0.8333, 1.0, 0.1604], ["Ga", 0.6667, 0.1667, 0.1604], ["Ga", 0.8333, 0.5, 0.1604], ["Ga", 0.0, 0.8333, 0.1604], ["Ga", 1.0, 0.3333, 0.1604], ["N", 0.0, 0.5, 0.1736], ["N", 0.1667, 0.8333, 0.1736], ["N", 0.0, 0.0, 0.1736], ["N", 0.1667, 0.3333, 0.1736], ["N", 0.3333, 0.6667, 0.1736], ["N", 0.3333, 0.1667, 0.1736], ["N", 0.5, 0.5, 0.1736], ["N", 0.6667, 0.8333, 0.1736], ["N", 0.5, 0.0, 0.1736], ["N", 0.6667, 0.3333, 0.1736], ["N", 0.8333, 0.6667, 0.1736], ["N", 0.8333, 0.1667, 0.1736], ["Ga", 0.0, 0.5, 0.2139], ["Ga", 0.1667, 0.8333, 0.2139], ["Ga", 0.0, 0.0, 0.2139], ["Ga", 0.1667, 0.3333, 0.2139], ["Ga", 0.3333, 0.6667, 0.2139], ["Ga", 0.3333, 0.1667, 0.2139], ["Ga", 0.5, 0.5, 0.2139], ["Ga", 0.6667, 0.8333, 0.2139], ["Ga", 0.5, 0.0, 0.2139], ["Ga", 0.6667, 0.3333, 0.2139], ["Ga", 0.8333, 0.6667, 0.2139], ["Ga", 0.8333, 0.1667, 0.2139], ["N", 0.1667, 0.6667, 0.2271], ["N", 0.3333, 1.0, 0.2271], ["N", 0.1667, 0.1667, 0.2271], ["N", 0.3333, 0.5, 0.2271], ["N", 0.5, 0.8333, 0.2271], ["N", 0.5, 0.3333, 0.2271], ["N", 0.6667, 0.6667, 0.2271], ["N", 0.8333, 1.0, 0.2271], ["N", 0.6667, 0.1667, 0.2271], ["N", 0.8333, 0.5, 0.2271], ["N", 0.0, 0.8333, 0.2271], ["N", 1.0, 0.3333, 0.2271], ["H", 0.3333, 1.0, 0.2481], ["H", 0.1667, 0.1667, 0.2481], ["H", 0.3333, 0.5, 0.2481], ["H", 0.5, 0.8333, 0.2481], ["H", 0.6667, 0.6667, 0.2481], ["H", 0.6667, 0.1667, 0.2481], ["H", 0.8333, 0.5, 0.2481], ["H", 0.0, 0.8333, 0.2481], ["H", 1.0, 0.3333, 0.2481], ["Ge", 0.1785, 0.965, 0.6353], ["O", 0.5939, 0.9026, 0.7432], ["Sm", 0.4695, 0.6108, 0.871], ["O", 0.8431, 0.1564, 0.7139], ["O", 0.7942, 0.9676, 0.6601], ["O", 0.7459, 0.3569, 0.864], ["O", 0.866, 0.4886, 0.9134], ["O", 0.686, 0.1794, 0.9134], ["O", 0.4808, 0.6761, 0.9141], ["O", 0.3517, 0.9262, 0.9155], ["O", 0.3505, 0.7184, 0.8635], ["O", 0.0307, 0.8895, 0.6566], ["Ge", 0.2123, 0.7203, 0.8501], ["O", 0.2267, 0.4021, 0.864], ["O", 0.0176, 0.3565, 0.6656], ["Ge", 0.2985, 0.3504, 0.8347], ["Ge", 0.354, 0.5237, 0.6339], ["Ge", 0.0174, 0.4993, 0.9279], ["O", 0.2901, 0.8392, 0.7587], ["Ge", 0.0238, 0.8482, 0.9491], ["O", 0.546, 0.9472, 0.662], ["O", 0.0549, 0.5328, 0.8569], ["O", 0.3228, 0.3429, 0.9136], ["O", 0.9015, 0.726, 0.77], ["O", 0.0901, 0.7501, 0.7128], ["Ge", 0.2897, 0.7986, 0.9413], ["O", 0.0797, 0.1605, 0.6576], ["Ge", 0.8801, 0.474, 0.843], ["O", 0.0493, 0.3852, 0.9077], ["O", 0.0077, 0.4728, 0.9625], ["O", 0.0592, 0.6049, 0.7719], ["O", 0.2957, 0.9601, 0.6587], ["Ge", 0.9543, 0.3181, 0.7265], ["Ge", 0.936, 0.6017, 0.7045], ["O", 0.6605, 0.3007, 0.9623], ["O", 0.1767, 0.3861, 0.6153], ["Ge", 0.187, 0.0951, 0.7205], ["O", 0.8275, 0.6762, 0.6177], ["O", 0.7966, 0.1368, 0.9627], ["O", 0.8674, 0.861, 0.8162], ["Ge", 0.623, 0.8645, 0.645], ["O", 0.4479, 0.4397, 0.6187], ["O", 0.9198, 0.4485, 0.717], ["O", 0.517, 0.2156, 0.6586], ["Ge", 0.0633, 0.3764, 0.8722], ["O", 0.4175, 0.5254, 0.8247], ["O", 0.2231, 0.747, 0.815], ["Ge", 0.5057, 0.5611, 0.7917], ["O", 0.3029, 0.2111, 0.816], ["O", 0.1609, 0.8291, 0.8657], ["O", 0.591, 0.5766, 0.7538], ["Ge", 0.4024, 0.276, 0.8916], ["O", 0.5359, 0.6771, 0.6503], ["Ge", 0.9069, 0.4505, 0.7772], ["O", 0.9401, 0.3201, 0.7635], ["O", 0.159, 0.6661, 0.9206], ["Ge", 0.2154, 0.2271, 0.7866], ["O", 0.6815, 0.9032, 0.6116], ["Ge", 0.2179, 0.9277, 0.8957], ["Sm", 0.9116, 0.1838, 0.811], ["Ge", 0.015, 0.3644, 0.6306], ["O", 0.3559, 0.7047, 0.9618], ["O", 0.0084, 0.0022, 0.6131], ["O", 0.3494, 0.2069, 0.9622], ["O", 0.124, 0.9144, 0.7878], ["Ge", 0.6059, 0.6311, 0.6812], ["O", 0.031, 0.0882, 0.785], ["Ge", 0.9522, 0.8973, 0.7835], ["O", 0.5007, 0.9984, 0.9615], ["O", 0.5672, 0.3465, 0.9065], ["O", 0.0629, 0.8755, 0.9143], ["O", 0.3121, 0.1521, 0.6171], ["Ge", 0.9343, 0.062, 0.6375], ["O", 0.7018, 0.0273, 0.7973], ["Ge", 0.7714, 0.6909, 0.8299], ["O", 0.8846, 0.6939, 0.9613], ["Sm", 0.3832, 0.4223, 0.7294], ["O", 0.5229, 0.4619, 0.6892], ["O", 0.1802, 0.8374, 0.9635], ["O", 0.7794, 0.7331, 0.6721], ["O", 0.3501, 0.5994, 0.7352], ["O", 0.0342, 0.995, 0.9636], ["O", 0.2934, 0.4624, 0.6666], ["Ge", 0.8968, 0.7145, 0.6505], ["O", 0.6644, 0.5731, 0.8038], ["Ge", 0.3185, 0.3341, 0.9492], ["O", 0.1529, 0.3188, 0.8103], ["O", 0.8783, 0.3868, 0.8119], ["Ge", 0.2583, 0.86, 0.7242], ["O", 0.2918, 0.1005, 0.8848], ["O", 0.3673, 0.4082, 0.7762], ["O", 0.43, 0.3679, 0.8612], ["Ge", 0.7549, 0.5914, 0.7549], ["O", 0.971, 0.4733, 0.6142], ["O", 0.122, 0.3538, 0.715], ["Ge", 0.7194, 0.3411, 0.9003], ["O", 0.6382, 0.363, 0.6129], ["O", 0.5261, 0.73, 0.7902], ["Ge", 0.4608, 0.7624, 0.7245], ["Ge", 0.4834, 0.2942, 0.6306], ["O", 0.2505, 0.2365, 0.6965], ["O", 0.3638, 0.662, 0.6149], ["Ge", 0.1592, 0.7775, 0.7845], ["Ge", 0.5037, 0.6791, 0.9479], ["O", 0.796, 0.6122, 0.7188], ["O", 0.4682, 0.5094, 0.9619], ["O", 0.5012, 0.0471, 0.6137], ["O", 0.3773, 0.8329, 0.7054], ["O", 0.9304, 0.2411, 0.8553], ["Sm", 0.808, 0.9474, 0.7153], ["O", 0.3016, 0.0312, 0.717], ["O", 0.6524, 0.8047, 0.9632], ["O", 0.2471, 0.1995, 0.7507], ["O", 0.926, 0.5933, 0.668], ["O", 0.6885, 0.6947, 0.8588], ["Ge", 0.4695, 0.0396, 0.6488], ["Ge", 0.658, 0.1512, 0.9494], ["O", 0.5907, 0.7561, 0.7016], ["O", 0.7532, 0.4364, 0.765], ["O", 0.0148, 0.977, 0.7199], ["O", 0.8057, 0.892, 0.7621], ["O", 0.8947, 0.6315, 0.8342], ["Ge", 0.6539, 0.8874, 0.7768], ["Ge", 0.1441, 0.307, 0.6806], ["O", 0.1556, 0.838, 0.6121], ["O", 0.8988, 0.1847, 0.6171], ["O", 0.1788, 0.3411, 0.9628]]}, "definitions": "The barrier for holes is the channel's valence edge less the insulator's, and that for electrons is the insulator's conduction edge less the channel's. By our own rule, the glass's valence edge passes over one filled level for every 20 anions, which in oxides usually puts it 0.2 to 0.7 eV under the highest, and with nitrogen can put it further. Its conduction edge passes over up to as many empty levels that are spread over fewer than ten atoms.", "run_times": ["r²SCAN and HSE06 on the channel's crystal in our DFT code (4 atoms): 11 s on 16 vCPUs (Intel Xeon).", "melt, quench and vibrations of the glass with PET-MAD, 6 runs (112 atoms): 1,906 to 2,384 s each on 4 vCPUs (AMD EPYC).", "r²SCAN relaxation of the glass in our DFT code, 6 runs (112 atoms): 360 to 1,316 s each on 16 vCPUs (Intel Xeon).", "levels of the glass in our DFT code, once with HSE06 and twice with dielectric-dependent PBE0, 6 runs (112 atoms): 482 to 1,051 s each on 16 vCPUs (AMD EPYC, Intel Xeon).", "melt and quench of the insulator on the channel with PET-MAD, 10 runs (295 atoms): 1,240 to 2,036 s each on 16 vCPUs (AMD EPYC).", "r²SCAN relaxation of the stack in our DFT code, 10 runs (385 atoms): 496 to 1,455 s each on 16 vCPUs (Intel Xeon)."]}